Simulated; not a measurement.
{"formula": "Sr2YPdO6", "space_group": "Fm-3m", "property": "relaxed structure and formation energy", "method": {"name": "r²SCAN", "program": "dft", "known_error": "On oxides and halides in our tests, it missed measured formation enthalpies by 0.07 eV per atom and volumes by 1% on average. Its competing phases and elements may have used any of our builds. Put on one zero, their energies agreed within 0.13 meV per atom in nine of ten, but about one magnetic run in fifty ended in another state."}, "notes": ["A learned potential took the relaxation's first steps, and DFT finished it. No distortion of lower symmetry was looked for, except any that an order of spins or orbitals brings, so the crystal may be unstable against one.", "The hull is built from a list of measured and predicted phases of these elements, in the same method. Most of those were relaxed by a learned potential and then loosely by DFT, which in a few left the potential's cell as it was.", "In our tests the cohesive energies of 22 transition metals missed by 0.4 eV per atom on average, and a compound carries its elements' errors in proportion.", "The states at the Fermi level are averaged over about 0.1 eV.", "Our list of phases has no other structure of this formula, so none was compared.", "Without a U, r²SCAN can turn an insulating oxide or halide with moments into a metal.", "r²SCAN can give a metal moments that are too large, or that the real one lacks, and can choose the wrong order."], "caution": "Some of these results are doubtful; see the notes after them.", "values": {"formation_energy_eV_per_atom": -2.334, "energy_above_hull_meV_per_atom": 89, "cohesive_energy_eV_per_atom": 5.22, "band_gap_eV": 0.0, "states_at_fermi_level_per_eV_per_atom": 0.44, "unenhanced_sommerfeld_coefficient_mJ_per_K2_per_mol_of_atoms": 1.04, "density_g_per_cm3": 5.6, "volume_Å3_per_atom": 13.84, "magnetic_order": "ferromagnetic", "kind_of_order_is_decided_in_this_method": true, "net_moment_μB_per_formula_unit": 1.0, "dimensions_of_bonding": 3, "is_polar": false, "nearest_neighbours_Å": {"Pd–O": 1.94, "Y–O": 2.16, "Sr–O": 2.91}, "neighbours": {"Sr": "12 O at 2.91 Å [SrO₁₂ cuboctahedron]", "Y": "6 O at 2.16 Å [YO₆ octahedron]", "Pd": "6 O at 1.94 Å [PdO₆ octahedron]", "O": "1 Pd at 1.94 Å, 1 Y at 2.16 Å and 4 Sr at 2.91 Å"}, "shortest_distances_of_other_pairs_Å": {"Sr–Y": 3.56, "Sr–Pd": 3.56}, "lowest_mixture_of_other_formulas": [{"formula": "Sr4PdO6", "space_group": "R-3c", "share_of_atoms": 0.412, "formation_energy_eV_per_atom": -2.442, "structure_is_from": "the Materials Project"}, {"formula": "Y2Pd2O7", "space_group": "Fd-3m", "share_of_atoms": 0.344, "formation_energy_eV_per_atom": -2.147, "structure_is_from": "Alexandria"}, {"formula": "SrO2", "space_group": "C2/c", "share_of_atoms": 0.15, "formation_energy_eV_per_atom": -2.097, "structure_is_from": "OQMD"}, {"formula": "Y2O3", "space_group": "Ia-3", "share_of_atoms": 0.094, "formation_energy_eV_per_atom": -3.871, "structure_is_from": "the Materials Project"}], "energy_above_that_mixture_meV_per_atom": 89}, "structure": {"cell": {"a": 8.211}, "sites": [["Sr", "8c", 0.25, 0.25, 0.25], ["Y", "4a", 0, 0, 0], ["Pd", "4b", 0.5, 0.5, 0.5], ["O", "24e", 0.2634, 0, 0]], "relaxed_in": "r²SCAN", "before_relaxation": {"source": "a calculated one from the Alexandria database", "space_group": "Fm-3m", "cell": {"a": 8.315}, "sites": [["Sr", "8c", 0.25, 0.25, 0.25], ["Y", "4a", 0, 0, 0], ["Pd", "4b", 0.5, 0.5, 0.5], ["O", "24e", 0.2624, 0, 0]]}}, "notes_on_the_results": {"notes": ["Through its 12 O, Sr shares faces with 6 Sr, 4 Y and 4 Pd, and corners with 12 Sr. Through its 6 O, Y shares faces with 8 Sr, and corners with 6 Pd. Through its 6 O, Pd shares faces with 8 Sr, and corners with 6 Y.", "The formation energy is relative to fcc Sr (ferromagnetic in r²SCAN, unlike the real metal; the moments lower that metal by about 8 meV per Sr atom), hcp Y (ferromagnetic in r²SCAN, unlike the real metal; the moments lower that metal by about 40 meV per Y atom), fcc Pd (ferromagnetic in r²SCAN, unlike the real metal; the moments lower that metal by about 10 meV per Pd atom) and O₂ molecules.", "The SrO₂ in the mixture lies 9 meV per atom below a measured form, which is in space group I4/mmm (COD 1010114).", "The Pd ions lie on a symmetry axis and, by a rough count from the net moment, may have their d level partly filled. Uniform strains that split it led to no clearly lower state, but no run started from a Jahn–Teller distortion that alternates from ion to ion. So r²SCAN could have missed a gap that needs such a distortion, or an order of the orbitals or charges."]}, "run_times": {"relaxation_and_ground_state": ["The learned potential PET-MAD, first guess at the structure, which DFT may not use (10 atoms): 17 s on 4 vCPUs (AMD EPYC).", "r²SCAN single point, 13 runs: from 6 s (10 atoms, 5×5×5 k-mesh, light settings) to 32 s (20 atoms, 64 k-points, spin-polarised, light settings) on 4 vCPUs (Intel Xeon), summing to 2.6 min.", "r²SCAN single point (40 atoms, 64 k-points, spin-polarised, light settings): 10 s on 16 vCPUs (AMD EPYC).", "r²SCAN relaxation (10 atoms, 7×7×7 k-mesh, spin-polarised, 5 steps): 15 s on 16 vCPUs (Intel Xeon).", "r²SCAN single point with band energies (10 atoms, 9×9×9 k-mesh, bands at 72 k-points, spin-polarised): 17 s on 16 vCPUs (Intel Xeon).", "r²SCAN single point with band energies (10 atoms, 9×9×9 k-mesh, bands at 3 k-points, spin-polarised): 12 s on 4 vCPUs (Intel Xeon).", "Together these used 24 vCPU-minutes."]}}